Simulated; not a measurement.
{"formula": "Cs2HgTl2Te2", "space_group": "C2/m", "property": "relaxed structure and formation energy", "method": {"name": "r²SCAN+rVV10", "program": "our DFT code"}, "notes": ["A learned potential took the relaxation's first steps, and DFT finished it. No distortion of lower symmetry was looked for, except any that an order of spins or orbitals brings, so the crystal may be unstable against one.", "The values with spin–orbit coupling rest on a further run, with no atom moved. All the others leave it out. In our tests on six compounds, our DFT code and VASP differed by 0.01 eV per atom on average in the coupling's effect on the formation energy.", "The hull is built from a list of measured and predicted phases of these elements, in the same method. Most of those were relaxed by a learned potential and then loosely by DFT, which in a few left the potential's cell as it was.", "Without spin–orbit coupling, which lowers free atoms of Tl, Pb, Bi and Po, the cohesive energy is too high.", "Our list of phases has no other structure of this formula, so none was compared.", "Without spin–orbit coupling, a narrow gap in r²SCAN+rVV10 of a compound of Sb, Te, Hg or Tl can be too wide as well as too narrow."], "caution": "Some of these results are doubtful; see the notes after them.", "structure": {"cell": {"a": 16.149, "b": 4.673, "c": 8.637, "beta": 115.36}, "sites": [["Cs", "4i", 0.4185, 0, 0.6276], ["Hg", "2a", 0, 0, 0], ["Tl", "4i", 0.2196, 0, 0.1628], ["Te", "4i", 0.136, 0, 0.7602]], "relaxed_in": "r²SCAN+rVV10", "before_relaxation": {"source": "a calculated one from the Alexandria database", "space_group": "C2/m", "cell": {"a": 16.633, "b": 4.829, "c": 9.011, "beta": 116.92}, "sites": [["Cs", "4i", 0.4232, 0, 0.6258], ["Hg", "2a", 0, 0, 0], ["Tl", "4i", 0.2221, 0, 0.1531], ["Te", "4i", 0.1341, 0, 0.755]]}}, "values": {"formation_energy_eV_per_atom": -0.634, "energy_above_hull_meV_per_atom": 100, "cohesive_energy_eV_per_atom": 2.35, "band_gap_eV": 0.7, "gap_is_direct": false, "least_direct_gap_eV": 1.3, "density_g_per_cm3": 6.37, "volume_Å3_per_atom": 42.07, "magnetic_order": "none", "formation_energy_with_spin_orbit_eV_per_atom": -0.61, "band_gap_with_spin_orbit_eV": 0.64, "least_direct_gap_with_spin_orbit_eV": 1.1, "dimensions_of_bonding": 3, "is_polar": false, "nearest_neighbours_Å": {"Tl–Te": 3.15, "Hg–Tl": 3.21, "Cs–Hg": 3.73}, "neighbours": {"Cs": "2 Hg at 3.73 Å, 4 Te (2 at 3.86 and 2 at 3.96 Å), 3 Tl (1 at 3.92 and 2 at 4.14 Å) and 1 Cs at 4.09 Å", "Hg": "2 Tl at 3.21 Å (180° apart) and 4 Cs at 3.73 Å", "Tl": "3 Te (1 at 3.15 and 2 at 3.16 Å), 1 Hg at 3.21 Å, 3 Cs (1 at 3.92 and 2 at 4.14 Å) and 2 Tl at 4.09 Å", "Te": "3 Tl (1 at 3.15 and 2 at 3.16 Å) and 4 Cs (2 at 3.86 and 2 at 3.96 Å)"}, "lowest_mixture_of_other_formulas": [{"formula": "CsTlTe", "space_group": "C2/m", "share_of_atoms": 0.83, "formation_energy_eV_per_atom": -0.855, "structure_is_from": "our own calculations"}, {"formula": "Hg15Tl", "space_group": "P-6m2", "share_of_atoms": 0.147, "formation_energy_eV_per_atom": -0.017, "structure_is_from": "Alexandria"}, {"formula": "Cs2HgTe2", "space_group": "Ibam", "share_of_atoms": 0.023, "formation_energy_eV_per_atom": -0.955, "structure_is_from": "our own calculations"}], "energy_above_that_mixture_meV_per_atom": 100}, "notes_on_the_results": {"notes": ["With a gap as narrow as this crystal's, r²SCAN+rVV10 can put the wrong valley lowest, as it does in Ge.", "Through its 3 Te, Tl shares edges with 2 Tl, and corners with 2 Tl (Tl–Te–Tl 95°). That count leaves out Cs and Hg.", "The formation energy is relative to bcc Cs, solid Hg, hcp Tl and trigonal Te.", "No moments survive from a start with parallel spins.", "The band gap is indirect, from a point near k = (0, 0.11, 0.44) to the zone-boundary point k = (0.5, 0.5, −0.5). The least direct gap lies at a point near k = (0.04, 0, 0.25). Here k is in the reciprocal axes of the conventional cell."], "on_the_method": {"known_error": "On compounds with a large volume per atom in our tests, it missed measured formation enthalpies by 0.06 eV per atom and volumes by 1.7% on average. Its competing phases and elements may have used any of our builds. Put on one zero, their energies agreed within 0.13 meV per atom in nine of ten, but about one magnetic run in fifty ended in another state."}}, "run_times": {"relaxation_and_ground_state": ["The learned potential PET-MAD, first guess at the structure, which DFT may not use (7 atoms): 14 s on 4 vCPUs (AMD EPYC).", "Our DFT code, r²SCAN+rVV10 single point, 2 runs (7 atoms): 10 s (48 k-points) and 15 s (36 k-points, spin-polarised) on 4 vCPUs (Intel Xeon).", "Our DFT code, r²SCAN+rVV10 relaxation (7 atoms, 36 k-points, 8 steps): 22 s on 4 vCPUs (Intel Xeon).", "Our DFT code, r²SCAN+rVV10 relaxation (7 atoms, 144 k-points, 4 steps): 6 s on 16 vCPUs (AMD EPYC).", "Our DFT code, r²SCAN+rVV10 single point with band energies, 2 runs (7 atoms, 96 k-points): 8 s (bands at 143 k-points) and 14 s (bands at 56 k-points) on 16 vCPUs (Intel Xeon).", "Our DFT code, r²SCAN+rVV10 single point with band energies (7 atoms, 96 k-points, bands at 11 k-points): 18 s on 4 vCPUs (Intel Xeon).", "Our DFT code, r²SCAN+rVV10+SOC single point with band energies (7 atoms, 48 k-points, bands at 12 k-points): 12 s on 16 vCPUs (Intel Xeon).", "Together these used 16 vCPU-minutes."]}}